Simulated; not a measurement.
{"formula": "CuMn2CrO6", "space_group": "P1", "property": "electric field gradients and quadrupole couplings", "method": {"name": "r²SCAN+U (U = 3 eV on Cu, 1.7 eV on Mn and 1 eV on Cr)", "program": "dft", "known_error": "In our tests on 74 crystals, none a known magnet or with a U, 83 quadrupole couplings lay typically 10% from the measured ones, but small ones can be far off, and in four salts with nearly degenerate d orbitals Fe's Mössbauer splittings were mostly 1.6 to 3 times too large."}, "notes": ["The gradients are for atoms at rest. Vzz is the tensor's principal value of largest size. A coupling is the size of eQVzz/h, for the isotope's tabulated quadrupole moment Q (Stone, IAEA, INDC(NDS)-0833, 2021). A site's number counts its element's sites in the structure's order.", "The gradients are those of the magnetic state, whose order, uneven filling of the orbitals or slight distortion can give a site a gradient or an asymmetry that the structure's symmetry forbids. Where it makes a site's atoms differ, the largest is given. An NQR line leaves out the hyperfine field of that order, which would split it.", "The remaining notes are on the crystal's structure and ground state.", "In our tests on ten oxides and oxychlorides of divalent Cu, the gap in r²SCAN with a U missed measured ones by 0.4 eV on average, and was from 1.0 too narrow to 0.4 too wide.", "r²SCAN+U can choose the wrong magnetic order, or give one to a crystal that really has none.", "Where Cu is beyond divalent, the gap and the moments can be false: r²SCAN with a U gave both to LaCuO₃, whose films are paramagnetic metals (Wang et al., arXiv:2504.07369, 2025).", "With a U, an order of the d orbitals can distort a crystal far more than it really does."], "caution": "Some of these results are doubtful; see the notes after them.", "values": {"sites": {"Cu": {"Vzz_1e21_V_per_m2": -18.6, "asymmetry": 0.22, "Vzz_axis": "at 84° to its shortest bond (to O)", "isotope": "63Cu", "quadrupole_coupling_size_MHz": 98.8, "highest_NQR_line_MHz": 49.8}, "Mn1": {"Vzz_1e21_V_per_m2": 1.77, "asymmetry": 0.98, "isotope": "55Mn", "quadrupole_coupling_size_MHz": 14.1, "highest_NQR_line_MHz": 3.74}, "Mn2": {"Vzz_1e21_V_per_m2": -1.79, "asymmetry": 0.59, "isotope": "55Mn", "quadrupole_coupling_size_MHz": 14.3, "highest_NQR_line_MHz": 4.04}, "Cr": {"Vzz_1e21_V_per_m2": 1.01, "asymmetry": 0.95, "isotope": "53Cr", "quadrupole_coupling_size_MHz": 3.65, "highest_NQR_line_MHz": 2.08}, "O1": {"Vzz_1e21_V_per_m2": 4.63, "asymmetry": 0.75, "isotope": "17O", "quadrupole_coupling_size_MHz": 2.87, "highest_NQR_line_MHz": 0.791}, "O2": {"Vzz_1e21_V_per_m2": 4.34, "asymmetry": 0.71, "isotope": "17O", "quadrupole_coupling_size_MHz": 2.68, "highest_NQR_line_MHz": 0.745}, "O3": {"Vzz_1e21_V_per_m2": 7.13, "asymmetry": 0.63, "isotope": "17O", "quadrupole_coupling_size_MHz": 4.42, "highest_NQR_line_MHz": 1.24}, "O4": {"Vzz_1e21_V_per_m2": -7.75, "asymmetry": 0.78, "isotope": "17O", "quadrupole_coupling_size_MHz": 4.8, "highest_NQR_line_MHz": 1.32}, "O5": {"Vzz_1e21_V_per_m2": -7.06, "asymmetry": 0.63, "isotope": "17O", "quadrupole_coupling_size_MHz": 4.37, "highest_NQR_line_MHz": 1.23}, "O6": {"Vzz_1e21_V_per_m2": -6.23, "asymmetry": 0.56, "isotope": "17O", "quadrupole_coupling_size_MHz": 3.85, "highest_NQR_line_MHz": 1.1}}}, "structure": {"cell": {"a": 4.876, "b": 4.998, "c": 5.24, "alpha": 63.91, "beta": 89.06, "gamma": 62.37}, "sites": [["Cu", "1a", 0, 0, 0], ["Mn", "1a", 0.2843, 0.4409, 0.8706], ["Mn", "1a", 0.799, 0.4126, 0.3994], ["Cr", "1a", 0.4884, 0.0284, 0.4666], ["O", "1a", 0.0861, 0.2361, 0.182], ["O", "1a", 0.1865, 0.2367, 0.6734], ["O", "1a", 0.4379, 0.484, 0.1913], ["O", "1a", 0.5574, 0.5635, 0.6528], ["O", "1a", 0.7082, 0.873, 0.1991], ["O", "1a", 0.8758, 0.9474, 0.6646]], "relaxed_in": "r²SCAN+U (U = 3 eV on Cu, 1.7 eV on Mn and 1 eV on Cr)", "starting_structure": "a calculated one from the Alexandria database"}, "ground_state": {"method": "r²SCAN+U", "program": "dft", "energy_above_hull_meV_per_atom": 34, "magnetic_order": "ferrimagnetic"}, "notes_on_the_results": {"notes": ["By Löwdin's projections, Cu's d orbitals hold 9.30 electrons, and dxy + dx²−y² − (dxz + dyz)/2 − dz² is −0.61, with z along the axis of Vzz. These counts move charge from anions to cations, so they compare only between sites with like neighbours, and to about 0.03 electron. A positive imbalance makes Vzz more positive, but uneven p orbitals, which aren't counted, often outweigh it.", "Where the asymmetry is near 1, Vzz's sign and axis say little.", "The remaining notes are on the crystal's structure and ground state.", "The crystal's relaxation began in space group R3 with 10 atoms in the primitive cell, and didn't keep that symmetry.", "The electrons with a U may settle in several states, and this is the lowest that a search found in this cell."]}, "run_times": {"this_property": ["r²SCAN+U single point with electric field gradients (10 atoms, 432 k-points, spin-polarised): 59 s on 16 vCPUs (AMD EPYC).", "r²SCAN+U single point (10 atoms, 432 k-points, spin-polarised): 66 s on 16 vCPUs (AMD EPYC).", "Together these used 33 vCPU-minutes."]}}